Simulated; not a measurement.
{"formula": "ZrN", "space_group": "Fm-3m", "property": "an error bar on a formation energy", "method": {"name": "BEEF-vdW's ensemble, starting from the crystal as relaxed in r²SCAN", "program": "VASP 6.6.1", "settings": {"compare": "elements"}, "run_in": "BEEF-vdW", "as_run": ["Energies in BEEF-vdW, by VASP. Each spread is one standard deviation over its ensemble of functionals, with the structures and densities held.", "The crystal was relaxed again in BEEF-vdW, without spin, as its ground state had no moments, and its volume grew by 1.1%."], "by_quantity": ["formation energy: BEEF-vdW, with its ensemble's spread"], "in_general": "The crystal, its elements and competing phases are relaxed in BEEF-vdW, a trained functional with an ensemble of variants (Wellendorff et al., 2012). Of our 124 nonmagnetic compounds, 65% had a measured enthalpy within one spread. BEEF-vdW's formation enthalpies were 0.18 eV per atom too shallow for insulators, 0.12 for carbides, nitrides and borides, and about right for intermetallics. The spread misses errors that all variants share, as in NiO. VASP gives the energies, their parts, forces and stresses, and ASE makes the ensemble's members from the parts. Our own scripts step the structures to their minima, take differences between phases, and work out the members' spread and shares."}, "notes": ["Energies in BEEF-vdW, by VASP. Each spread is one standard deviation over its ensemble of functionals, with the structures and densities held.", "It wasn't set against any competing phase."], "structure": {"cell": {"a": 4.586}, "sites": [["Zr", "4a", 0, 0, 0], ["N", "4b", 0.5, 0.5, 0.5]], "relaxed_in": "r²SCAN", "starting_structure": "a measured one from the Crystallography Open Database"}, "values": {"formation_energy_in_BEEF-vdW_in_eV_per_atom": -1.664, "spread_of_the_formation_energy_over_BEEF-vdW's_ensemble_in_eV_per_atom": 0.237}, "notes_on_the_results": {"notes": ["The crystal was relaxed again in BEEF-vdW, without spin, as its ground state had no moments, and its volume grew by 1.1%.", "Formation energy: −1.664 eV per atom, with a spread of 0.237, from hcp Zr (space group P6_3/mmc) and N₂ molecules."], "on_the_method": {"uncertainty_of_the_calculation": {"formation energy": "0.24 eV per atom"}}}, "run_times": {"this_calculation": ["VASP, BEEF-vdW single point (2 atoms, 6×6×6 k-mesh, light settings): 7 s on 16 vCPUs (AMD EPYC).", "The learned potential PET-OMat, finite-difference Hessian to precondition DFT's relaxation, 2 runs (2 atoms): 6 to 10 s each on 4 vCPUs (Intel Xeon).", "VASP, BEEF-vdW relaxation, 2 runs (2 atoms, 3 steps): 35 s (12×12×12 k-mesh) and 38 s (16×16×16 k-mesh) on 16 vCPUs.", "VASP, BEEF-vdW single point with its error ensemble, 3 runs (2 atoms): from 25 s (16×16×16 k-mesh) to 3.0 min (1 k-point) on 16 vCPUs, summing to 3.9 min.", "Together these used 84 vCPU-minutes."]}}